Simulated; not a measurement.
{"formula": "Ra2CrF6", "space_group": "Cmce", "property": "orbital make-up of the electronic states", "method": {"name": "r²SCAN+U (U = 1 eV on Cr), with Löwdin's projections of the states", "program": "our DFT code", "known_error": "In our tests on eleven compounds of Cr to Ni, VASP's U, which acts on other orbitals than our DFT code's, gave the d states 1 to 9 points more of the valence edge, in one made the lowest empty state another band's, and moved the d states' centre up by up to 0.4 eV and the anion's p down by up to 0.6 in the five where those were compared, while another choice of orbitals often changes a share by 10 to 60% of itself."}, "notes": ["Our DFT code projects the states on free atoms' orbitals, made orthogonal by Löwdin's method, and our own script averages over energy, so counts and shares are approximate.", "A shell's centre is the mean energy of the middle 80% of its filled states, over all its element's atoms, and its marks are the means around their 10% and 90% points. Its count includes its share of the bonds, so a formally empty shell has one too.", "What a shell has below the lowest energy that is counted, as in the 2s bands of N, O and F, is left out, so its count can be short.", "Energies are from the valence-band top, and states are counted down to −12 eV. A shell may have gaps between its marks, so its centre is a mean and needn't be a level. Weight in a distant band can pull a mark far out, and the centre too.", "The U lowers the filled states of the shell that it acts on and raises the empty ones, so these figures depend on its size.", "The shares of the highest filled and the lowest empty state are means over any states that are degenerate with them. Those within 0.3 eV can differ, since a flatter band nearby can outweigh that state.", "The rest of the states lies in shells that aren't named, such as most elements' outer s, or in no orbital, as between the atoms. Most metals' empty p shells aren't projected on, so their neighbours' counts and shares take in part of that weight.", "The empty d shell of Ra is projected on for the shares, and not for the counts.", "The d shell of Ra is wide enough to take in part of the neighbours' states, so its weight in the filled states can be too high.", "The values leave out spin–orbit coupling.", "The remaining notes are on the crystal's structure and ground state.", "Nearly all the compounds of Ra from which the hull is built are copies of like elements' compounds, so a missing competing phase is likelier than usual.", "In our tests on five chlorides and bromides, the gap in r²SCAN with a U was up to 1.5 eV too narrow. We have tested no fluoride, whose gap may be several eV too narrow.", "r²SCAN+U can choose the wrong magnetic order, or give one to a crystal that really has none."], "caution": "The crystal's structure or ground state is in some doubt; see the notes after the results.", "values": {"filled_shells": {"Cr 3d": {"electrons_per_atom": 4.3, "centre_eV": -1.81, "lower_mark_eV": -6.4, "upper_mark_eV": -0.2}, "F 2p": {"electrons_per_atom": 5.8, "centre_eV": -5.53, "lower_mark_eV": -6.7, "upper_mark_eV": -4.6}}, "shares_within_0.3_eV_of_the_valence_band_top_percent": {"Cr 3d": 79, "F 2p": 11, "Ra 6d": 1, "the rest": 8}, "shares_within_0.3_eV_of_the_conduction_band_bottom_percent": {"Cr 3d": 77, "F 2p": 14, "Ra 6d": 2, "the rest": 7}, "shares_of_the_highest_filled_state_percent": {"Cr 3d": 74, "F 2p": 13, "Ra 6d": 1, "the rest": 12}, "shares_of_the_lowest_empty_state_percent": {"Cr 3d": 75, "F 2p": 12, "Ra 6d": 3, "the rest": 10}, "other_spins_edge_below_the_valence_band_top_eV": 4.37, "other_spins_edge_above_the_conduction_band_bottom_eV": 0.15, "top_and_bottom_have_opposite_spins": false}, "structure": {"cell": {"a": 16.341, "b": 6.031, "c": 6.111}, "sites": [["Ra", "8d", 0.3492, 0, 0], ["Cr", "4a", 0, 0, 0], ["F", "8d", 0.1199, 0, 0], ["F", "8e", 0.25, 0.2482, 0.25], ["F", "8f", 0, 0.2132, 0.6613]], "relaxed_in": "r²SCAN+U (U = 1 eV on Cr)", "starting_structure": "a guess, made by putting other elements into another crystal's structure, with its cell estimated from like compounds, by learned potentials and a fit to DFT's volumes"}, "ground_state": {"method": "r²SCAN+U", "program": "our DFT code", "energy_above_hull_meV_per_atom": 23, "magnetic_order": "ferromagnetic", "kind_of_order_is_decided_in_this_method": false}, "notes_on_the_results": {"notes": ["The remaining notes are on the crystal's structure and ground state.", "The lowest calculated mixture of competing phases rests on the fitted energy of Cr, with which that metal's compounds are usually off by 0.1 eV for each of its atoms, and seldom by over 0.3. Alloys and other metal-rich compounds of Cr are left out in r²SCAN+U, and one of them might lower the mixture.", "The magnetic order is undecided, since the lowest states are too close to rank with confidence.", "The electrons with a U may settle in several states, and this is the lowest that a search found in this cell."]}, "run_times": {"this_property": ["Our DFT code, r²SCAN+U single point with density of states, 2 runs (18 atoms, 100 k-points, 900-point k-mesh for the density of states, spin-polarised): 1.8 to 2.3 min each on 16 vCPUs (Intel Xeon).", "Of these, the runs added for the analysis of the shells (methods run: r²SCAN+U) used 29 vCPU-minutes.", "Of these, the runs added for the analysis of the band edges (methods run: r²SCAN+U) used 37 vCPU-minutes.", "A calculation may also rest on runs that weren't added for it."]}}